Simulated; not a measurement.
{"formula": "VCrMn", "space_group": "P4mm", "property": "magnetic moments under pressure", "method": {"name": "r²SCAN, from cells of slightly less and more volume with the shape and atoms relaxed, at 0 K", "program": "dft", "known_error": "In our tests of r²SCAN on three strongly magnetic metals, the net moment's fall with pressure was within 12% of the measured one in two of them, but three times too small in YFe₂, and in 29 crystals whose d ln m/d ln V was 1 or more, another meta-GGA found no magnetic order in half, and typically differed by a factor of two in the rest."}, "notes": ["r²SCAN can give V, Cr or Mn moments that are too large, or that the real metal lacks, and may then make it far too soft. In one test, on ten metals in which a third or more of the atoms were of those elements and had at least 1 μB, three bulk moduli were 24 to 43% below the measured ones, and the rest within 18%.", "The remaining notes are on the crystal's structure and ground state.", "r²SCAN puts the magnetic metals Cr, Fe and Co too low in energy beside many of their compounds, so one that has been made can seem unstable, most of all where that element is among its competing phases.", "r²SCAN can give a metal moments that are too large, or that the real one lacks, and can choose the wrong order.", "r²SCAN's large moments on V or Cr made several metals' volumes over 5% too large in our tests."], "values": {"log_moment_slope_with_log_volume": 1.73, "hydrostatic_bulk_modulus_GPa": 97.1}, "structure": {"cell": {"a": 2.983, "c": 8.891}, "sites": [["V", "1a", 0, 0, 0], ["V", "1a", 0, 0, 0.3339], ["Cr", "1a", 0, 0, 0.6642], ["Cr", "1b", 0.5, 0.5, 0.4999], ["Mn", "1b", 0.5, 0.5, 0.1676], ["Mn", "1b", 0.5, 0.5, 0.8355]], "relaxed_in": "r²SCAN", "starting_structure": "a calculated one from the Alexandria database"}, "ground_state": {"method": "r²SCAN", "program": "dft", "energy_above_hull_meV_per_atom": 27, "magnetic_order": "ferrimagnetic"}, "notes_on_the_results": {"notes": ["With 2% less and more volume (steps of 0.02 in ln V), and the shape and atoms relaxed, in the same magnetic order, the pressure changes by +2.01 and −1.87 GPa, which is a bulk modulus of 97.1 GPa. Each 1% of volume changes a by 0.35% and c by 0.30%.", "The integral of the spin density's size, which is 2.62 μB per atom, changes by −3.58% when squeezed and by +3.33% when stretched, so d ln m/d ln V is 1.73. The net moment changes by −0.018 and +0.015 μB per formula unit."]}, "run_times": {"this_property": ["r²SCAN relaxation in a fixed cell, 5 runs (6 atoms, 1,152 k-points, spin-polarised): from 17 s (1 step) to 27 s (3 steps) on 16 vCPUs, summing to 1.8 min."]}}